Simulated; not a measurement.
{"formula": "Fe3Pd4Cu", "space_group": "P4/mmm", "property": "orbital make-up of the electronic states", "method": {"name": "r²SCAN, with Löwdin's projections of the states", "program": "our DFT code", "known_error": "In our tests on 61 crystals, our DFT code and VASP agreed within 0.05 eV on a centre and 1 point on a share nine times in ten, but another choice of orbitals often changes a share by 10 to 60% of itself, and typically moves a centre by 0.1 eV, or by 0.3 for an early metal's d and 0.7 for a metal's p."}, "notes": ["Our DFT code projects the states on free atoms' orbitals, made orthogonal by Löwdin's method, and our own script averages over energy, so counts and shares are approximate.", "A shell's centre is the mean energy of the middle 80% of its filled states, over all its element's atoms, and its marks are the means around their 10% and 90% points. Its count includes its share of the bonds, so a formally empty shell has one too.", "Energies are from the Fermi level, and states are counted down to −12 eV. A shell may have gaps between its marks, so its centre is a mean and needn't be a level. Weight in a distant band can pull a mark far out, and the centre too.", "Densities of states are of both spins, and are converged to about 5%, except beside narrow peaks and in dips. Those at the Fermi level are averaged over about 0.1 eV, so beside a steep edge they take in its tail.", "The rest of the states lies in shells that aren't named, such as most elements' outer s, or in no orbital, as between the atoms. Most metals' empty p shells aren't projected on, so their neighbours' counts and shares take in part of that weight.", "The remaining notes are on the crystal's structure and ground state.", "r²SCAN puts the magnetic metals Cr, Fe and Co too low in energy beside many of their compounds, so one that has been made can seem unstable, most of all where that element is among its competing phases.", "r²SCAN can give a metal moments that are too large, or that the real one lacks, and can choose the wrong order."], "structure": {"cell": {"a": 2.73, "c": 14.589}, "sites": [["Fe", "1a", 0, 0, 0], ["Fe", "2g", 0, 0, 0.2535], ["Pd", "2h", 0.5, 0.5, 0.1265], ["Pd", "2h", 0.5, 0.5, 0.3772], ["Cu", "1b", 0, 0, 0.5]], "relaxed_in": "r²SCAN", "starting_structure": "a calculated one, made by putting other elements into a structure from the Materials Project or the Crystallography Open Database and relaxing it with the learned potential PET-OMat"}, "values": {"filled_shells": {"Fe 3d": {"electrons_per_atom": 6.5, "centre_eV": -3.3, "lower_mark_eV": -5.3, "upper_mark_eV": -0.7}, "Pd 4d": {"electrons_per_atom": 9.4, "centre_eV": -3.35, "lower_mark_eV": -5.3, "upper_mark_eV": -1.4}, "Cu 3d": {"electrons_per_atom": 9.8, "centre_eV": -2.27, "lower_mark_eV": -4.0, "upper_mark_eV": -1.1}}, "states_at_the_fermi_level_per_eV_per_atom": 0.59, "mean_states_per_eV_per_atom_in_ranges_from_the_fermi_level": {"−1.5 to 0 eV": 0.97, "−0.3 to 0 eV": 0.65, "0 to 0.3 eV": 0.58, "0 to 1.5 eV": 0.72}, "shares_at_the_fermi_level_percent": {"Fe 3d": 54, "Pd 4d": 18, "Cu 3d": 4, "the rest": 24}, "states_at_the_fermi_level_per_eV_per_atom_of_its_element": {"Fe 3d": 0.86, "Pd 4d": 0.21, "Cu 3d": 0.19}}, "ground_state": {"method": "r²SCAN", "program": "our DFT code", "energy_above_hull_meV_per_atom": 22, "magnetic_order": "ferromagnetic"}, "notes_on_the_results": {"notes": ["Within 1.5 eV of the Fermi level the density of states, per eV and atom and averaged over about 0.1 eV, is highest (1.62) at the lower end of that range. Within 1.5 eV of the Fermi level it is lowest (0.49) at +0.55 eV."]}, "run_times": {"this_property": ["Our DFT code, r²SCAN single point with density of states (8 atoms, 507 k-points, 2,880-point k-mesh for the density of states, spin-polarised): 40 s on 16 vCPUs (AMD EPYC)."]}}